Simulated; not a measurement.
{"formula": "TaMnSi", "space_group": "Amm2", "property": "orbital make-up of the electronic states", "method": {"name": "r²SCAN, with Löwdin's projections of the states", "program": "our DFT code", "known_error": "In our tests on 61 crystals, our DFT code and VASP agreed within 0.05 eV on a centre and 1 point on a share nine times in ten, but another choice of orbitals often changes a share by 10 to 60% of itself, and typically moves a centre by 0.1 eV, or by 0.3 for an early metal's d and 0.7 for a metal's p."}, "notes": ["Our DFT code projects the states on free atoms' orbitals, made orthogonal by Löwdin's method, and our own script averages over energy, so counts and shares are approximate.", "A shell's centre is the mean energy of the middle 80% of its filled states, over all its element's atoms, and its marks are the means around their 10% and 90% points. Its count includes its share of the bonds, so a formally empty shell has one too.", "Energies are from the Fermi level, and states are counted down to −12 eV, or −17 for Ta 5d and Si 3p. A shell may have gaps between its marks, so its centre is a mean and needn't be a level. Weight in a distant band can pull a mark far out, and the centre too.", "Densities of states are of both spins, and are converged to about 5%, except beside narrow peaks and in dips. Those at the Fermi level are averaged over about 0.1 eV, so beside a steep edge they take in its tail.", "The rest of the states lies in shells that aren't named, such as most elements' outer s, or in no orbital, as between the atoms. Most metals' empty p shells aren't projected on, so their neighbours' counts and shares take in part of that weight.", "These states are calculated without spin–orbit coupling, which would split Ta 5d.", "The remaining notes are on the crystal's structure and ground state.", "A non-collinear magnetic order, of which none was calculated, may be lower.", "r²SCAN can give a metal moments that are too large, or that the real one lacks, and can choose the wrong order."], "caution": "The crystal's structure or ground state is in some doubt; see the notes after the results.", "values": {"filled_shells": {"Ta 5d": {"electrons_per_atom": 4.2, "centre_eV": -2.7, "lower_mark_eV": -6.5, "upper_mark_eV": -0.6}, "Mn 3d": {"electrons_per_atom": 5.8, "centre_eV": -2.3, "lower_mark_eV": -4.4, "upper_mark_eV": -0.5}, "Si 3p": {"electrons_per_atom": 3.1, "centre_eV": -3.98, "lower_mark_eV": -6.2, "upper_mark_eV": -1.7}}, "states_at_the_fermi_level_per_eV_per_atom": 0.5, "mean_states_per_eV_per_atom_in_ranges_from_the_fermi_level": {"−1.5 to 0 eV": 0.73, "−0.3 to 0 eV": 0.67, "0 to 0.3 eV": 0.39, "0 to 1.5 eV": 0.49}, "shares_at_the_fermi_level_percent": {"Mn 3d": 49, "Ta 5d": 37, "Si 3p": 8, "the rest": 6}, "states_at_the_fermi_level_per_eV_per_atom_of_its_element": {"Ta 5d": 0.55, "Mn 3d": 0.74, "Si 3p": 0.12}}, "structure": {"cell": {"a": 3.516, "b": 11.162, "c": 6.441}, "sites": [["Ta", "2a", 0, 0, 0], ["Ta", "4d", 0, 0.2049, 0.3804], ["Mn", "2b", 0.5, 0, 0.3368], ["Mn", "4e", 0.5, 0.1253, 0.7103], ["Si", "2a", 0, 0, 0.5883], ["Si", "4e", 0.5, 0.1669, 0.0848]], "relaxed_in": "r²SCAN", "starting_structure": "a calculated one from the Materials Project"}, "ground_state": {"method": "r²SCAN", "program": "our DFT code", "energy_above_hull_meV_per_atom": 24, "magnetic_order": "antiferromagnetic"}, "notes_on_the_results": {"notes": ["Within 1.5 eV of the Fermi level the density of states, per eV and atom and averaged over about 0.1 eV, is highest (0.87) at −0.85 eV. Within 1.5 eV of the Fermi level it is lowest (0.34) at +0.40 eV.", "The remaining notes are on the crystal's structure and ground state.", "The crystal's structure is within 0.1 Å of space group P-62m.", "The crystal's relaxation began in space group Ima2 with 18 atoms in the primitive cell, and ended within 0.03 Å of the higher symmetry of space group Amm2.", "The crystal lies 24 meV per atom above another structure of this formula, one built by analogy with a form of TaFeSi, in space group Pnma."]}, "run_times": {"this_property": ["Our DFT code, r²SCAN single point with density of states (36 atoms, 120 k-points, 600-point k-mesh for the density of states, spin-polarised): 9.4 min on 16 vCPUs (AMD EPYC)."]}}